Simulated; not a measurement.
{"formula": "Ti3Ta", "space_group": "Imm2", "property": "relaxed structure and formation energy", "method": {"name": "r²SCAN", "program": "dft", "known_error": "On alloys and other crystals with few anions or none in our tests, it missed measured formation enthalpies by 0.05 eV per atom and volumes by 1.5% on average. Its competing phases and elements may have used any of our builds. Put on one zero, their energies agreed within 0.13 meV per atom in nine of ten, but about one magnetic run in fifty ended in another state."}, "notes": ["A learned potential took the relaxation's first steps, and DFT finished it. No distortion of lower symmetry was looked for, except any that an order of spins or orbitals brings, so the crystal may be unstable against one.", "The values with spin–orbit coupling rest on a further run, with no atom moved and the spins started along c. All the others leave it out.", "The hull is built from a list of measured and predicted phases of these elements, in the same method. Most of those were relaxed by a learned potential and then loosely by DFT, which in a few left the potential's cell as it was.", "In our tests the cohesive energies of 22 transition metals missed by 0.4 eV per atom on average, and a compound carries its elements' errors in proportion.", "The states at the Fermi level are averaged over about 0.1 eV.", "A label such as Ti1 counts that element's sites, in the structure's order.", "The formation energy is relative to ω-Ti (lower in r²SCAN than its usual form) and bcc Ta."], "caution": "Some of these results are doubtful; see the notes after them.", "structure": {"cell": {"a": 2.787, "b": 9.458, "c": 5.329}, "sites": [["Ti", "2a", 0, 0, 0], ["Ti", "4d", 0, 0.2499, 0.2754], ["Ta", "2b", 0, 0.5, 0.0085]], "relaxed_in": "r²SCAN", "before_relaxation": {"source": "a calculated one from the Alexandria database", "space_group": "Imm2", "cell": {"a": 2.826, "b": 9.467, "c": 5.248}, "sites": [["Ti", "2a", 0, 0, 0], ["Ti", "4d", 0, 0.2507, 0.2815], ["Ta", "2b", 0, 0.5, 0.0043]]}}, "values": {"formation_energy_eV_per_atom": 0.075, "energy_above_hull_meV_per_atom": 77, "cohesive_energy_eV_per_atom": 5.43, "band_gap_eV": 0.0, "states_at_fermi_level_per_eV_per_atom": 1.05, "unenhanced_sommerfeld_coefficient_mJ_per_K2_per_mol_of_atoms": 2.47, "density_g_per_cm3": 7.67, "volume_Å3_per_atom": 17.56, "magnetic_order": "antiferromagnetic", "kind_of_order_is_decided_in_this_method": false, "net_moment_μB_per_formula_unit": 0.0, "formation_energy_with_spin_orbit_eV_per_atom": 0.072, "band_gap_with_spin_orbit_eV": 0.0, "states_at_fermi_level_with_spin_orbit_per_eV_per_atom": 1.05, "dimensions_of_bonding": 3, "is_polar": true, "nearest_neighbours_Å": {"Ti–Ta": 2.76, "Ti–Ti": 2.78}, "neighbours": {"Ti1": "8 Ti (2 at 2.78, 2 at 2.79 and 4 at 2.99 Å) and 4 Ta (2 at 2.97 and 2 at 3.05 Å) [anticuboctahedron]", "Ti2": "3 Ta (1 at 2.76 and 2 at 3.01 Å) and 9 Ti at 2.78 to 3.01 Å [anticuboctahedron]", "Ta": "10 Ti at 2.76 to 3.05 Å and 2 Ta at 2.79 Å [anticuboctahedron]"}, "lowest_mixture_of_other_formulas": [{"formula": "Ti", "share_of_atoms": 0.75}, {"formula": "Ta", "space_group": "P-42_1m", "share_of_atoms": 0.25, "formation_energy_eV_per_atom": -0.01, "lies_below_the_elements_reference": true, "structure_is_from": "the Materials Project"}], "energy_above_that_mixture_meV_per_atom": 77}, "measured": ["Measured on Ti75Ta25 (phase not stated): band gap 0 eV (a metal, no gap)."], "notes_on_the_results": {"notes": ["Another structure of this formula, one from the Materials Project in space group Pm-3m, lies 35 meV per atom above the crystal.", "The magnetic order is undecided, since the lowest states are too close to rank with confidence. DFT often gives a metal weak moments that the real one lacks, so this one's may not be real."]}, "run_times": {"relaxation_and_ground_state": ["The learned potential PET-MAD, first guess at the structure, which DFT may not use (4 atoms): 11 s on 4 vCPUs (Intel Xeon).", "r²SCAN single point, 13 runs: from 6 s (4 atoms, 640 k-points, light settings) to 75 s (4 atoms, 540 k-points, spin-polarised, light settings) on 4 vCPUs, summing to 5.3 min.", "r²SCAN relaxation, 6 runs: from 29 s (8 atoms, 270 k-points, spin-polarised, 6 steps) to 94 s (4 atoms, 540 k-points, spin-polarised, 8 steps) on 4 vCPUs, summing to 6.3 min.", "r²SCAN single point with band energies (8 atoms, 1,536 k-points, bands at 285 k-points, spin-polarised): 3.5 min on 4 vCPUs (Intel Xeon 6975P-C).", "r²SCAN single point with density of states (8 atoms, 162 k-points, 1,296-point k-mesh for the density of states, spin-polarised): 53 s on 4 vCPUs (Intel Xeon 6975P-C).", "r²SCAN+SOC single point with density of states (8 atoms, 162 k-points, 1,296-point k-mesh for the density of states): 3.7 min on 4 vCPUs (Intel Xeon Platinum 8375C).", "Together these used 80 vCPU-minutes."]}}